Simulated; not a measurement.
{"film": "amorphous In–Ga–Zn oxide (In:Ga:Zn = 4:2:3)", "defect": "two H in an oxygen vacancy", "method": "Plane-wave PAW DFT in VASP 6.6.1, with the potentials In_d, Ga_d_GW, Zn, O and H, at 450 eV, in a periodic amorphous cell of about 72 metal atoms, made self-consistent at the one k-point (¼, ¼, ¼). Each run begins with a rough one in PBEsol, which in a charged cell gives a BRMIX warning, as it starts from neutral atoms. Every run is a single point at a structure that r²SCAN relaxed in our DFT code, in a cell that a learned potential had quenched. A defect's structure is a minimum from a search about one site. It needn't be the lowest there, nor its charge the stable one. The cell has one defect for about 100 O, and a uniform background cancels any charge. Its O are matched to the perfect film's by the least movement, which also names any vacant site, and a distance from the defect is from the nearest of that site and its H. r²SCAN and LAK are meta-GGAs, and HSE06 is a screened hybrid. A shift is a core electron's binding energy, as XPS sees it, less its element's mean in the perfect cell. An initial-state shift has no hole, and is that of the depth of r²SCAN's 1s level, for the metals too. A shift with the hole comes from the cost in total energy of taking an electron from one atom's O 1s, In 3d, Ga 2p or Zn 2p shell and out of the cell, while the valence electrons relax, without spin, and the atoms and the other core electrons are held. That cost less the 1s level's depth is set against its mean over eight O, or two atoms of that metal, drawn at random from the perfect cell, and the difference is added to the initial-state shift. A defect's cell is aligned with the perfect one on the levels of the half of the atoms that lie furthest from the defect. The atoms described are any hydroxyl's O, the nearest metal to any H on metal and, where electrons are trapped, the nearby metal or pair of metals whose spheres gain most s electrons in r²SCAN. Beside an H, those must also match the metals that hold the electrons in our DFT code. If that leaves no O or no metal, the most changed one is added, which is that within 4 Å whose 1s level the defect moves most, up or down. In, Ga and Zn count as bonded to O within 2.65, 2.35 and 2.5 Å, and to H within 2.45, 2.2 and 2.25, and H to O within 1.3.", "film's_making": "The film is modelled by 6 cubic, periodic and stoichiometric cells of 168 atoms, with no surface and no hydrogen of their own. A learned potential cooled each from a melt, at 10 K/ps from 1,900 to 700 K, at no pressure. 2 more of this film's cells were dropped for beginning to crystallise. r²SCAN relaxed the cells to zero pressure, though a cube keeps a shear stress of about 1 GPa, and aged them: it put a vacancy (neutral, and +2) or a proton at each O, or a hydride beside each metal atom, relaxed, undid that and relaxed again, and kept any form that was over 0.04 eV lower with no O–O or metal–metal bond. A wider search can still find lower ones. A sputtered or ALD film isn't made so, and its structure may differ.", "known_errors": "An initial-state shift can have the wrong sign beside a defect: in our first 450 or so defects, r²SCAN's hole added 0.4 to 1.0 eV at a hydroxyl, and took 0.3 to 1.0 eV from a metal with trapped electrons, 0.2 ± 0.1 from a hydride's metal and 0.1 ± 0.2 from an O beside a vacancy. Beside a charged defect that was alone, with no free carriers, the shifts would be roughly 0.2 eV higher for each positive charge and lower for each negative one, which can be 100% of them, and that isn't added. The few drawn atoms leave the zero of the shifts with a hole unsure by about 0.04 eV, or 8% of a shift of 0.5 eV. In five defects' cells, a cutoff of 600 eV or four k-points moved r²SCAN's shifts by at most 0.01 eV, or 2% of their mean size. Between gases, such shifts were within about 5% of those of PySCF with all electrons, though each metal had only two or three gases. No larger cell was tried, and no second code has repeated a film.", "lab_check": "Against hydroxyls' measured O 1s shifts in eight crystalline hydroxides and oxyhydroxides, r²SCAN's were 14% (0.16 eV) off on average, mostly too small, which passes our bar of 25%. LAK's and HSE06's were 12% off. In amorphous InGaZnO₄, ZnGa₂O₄ and ZnAl₂O₄, seven separations of O 1s from a metal's line, less the same in that metal's own oxide, were 92% (0.23 eV) off in r²SCAN, which misses that bar, though the sources themselves scatter by 0.1 to 0.3 eV. The shifts of metal–metal bonds in GaSe and InSe had the right sign and were 33% too small, but are too few for a test. No shift at a vacancy or a hydride was checked.", "series": "XPS shifts: pairs of H in oxygen vacancies in amorphous In–Ga–Zn oxide (In:Ga:Zn = 4:2:3)", "cell": {"name": "cell 3, site 76", "atoms_with_no_defect": "In32 Ga16 Zn24 O96", "side_Å": 13.0, "film's_density_g/cm³": 6.04}, "charge": "+2", "hydrogen_is": "one H on metal and a hydroxyl", "metals_about_the_vacant_site_in_the_perfect_film": "In4", "atoms_within_4_Å_of_the_defect_or_described_below,_by_their_numbers_in_this_cell,_xyz_in_Å": "the vacant site: 0.13 -0.17 -0.10; H 167: 0.00 0.00 0.00; H 168: -3.29 -0.77 0.40; O 127: -2.62 -0.28 0.90; In 27: 0.78 1.21 1.28; In 16: -1.50 1.01 -1.19; O 140: 0.92 -1.99 -1.68; In 29: -1.12 -1.80 1.43; In 0: 1.65 -0.11 -2.17; O 93: -0.86 2.45 0.26; O 135: -5.76 -1.70 0.31; In 22: -3.71 0.68 2.62; O 87: 0.19 1.29 -2.44; O 74: 0.09 -0.49 2.74; O 80: -1.64 -2.89 -0.33; O 77: 2.47 -0.07 1.59; O 156: -2.18 -0.58 -2.30; O 99: 0.70 -2.74 1.45; O 117: -4.77 -0.99 3.08; In 26: -1.04 -2.26 -2.32; O 150: 3.08 0.94 -1.02; Zn 56: -3.85 -2.63 3.05; O 139: -3.97 -3.83 1.44; Ga 37: -3.05 -4.04 -0.23; Ga 35: -6.25 -0.91 -1.25; O 115: -3.13 2.26 -1.14; Ga 46: 1.80 -1.35 2.77; O 119: 1.64 3.10 0.67; O 108: -1.95 -2.43 3.26; Zn 50: 3.75 -0.58 0.09; In 10: 1.39 -3.65 -0.33; O 83: -5.30 -1.43 -2.71; In 24: 6.43 -1.09 2.21; O 151: -4.61 -3.96 -1.27; O 128: -2.78 2.52 2.40; Ga 34: 0.16 3.90 -0.37; Zn 54: -3.70 -0.56 -3.50; O 126: -6.40 1.00 -1.26; O 149: 0.55 2.53 2.97; O 75: -5.60 1.73 2.42", "about_this_form": ["The perfect film here is a lower form of the cell, to which the search for this defect led, though the drawn atoms are the first form's."], "atoms": [{"line": "O 1s of atom 127", "is": "a hydroxyl's O", "neighbours_(and_how_many_O_each_metal_has)": "In at 2.20 Å (5 O), In at 2.25 Å (5 O); H at 0.972 Å", "from_the_defect_Å": 0.97, "in_the_perfect_film": "In at 2.07 Å (5 O), In at 2.09 Å (6 O), In at 2.26 Å (6 O)", "moved_from_there_Å": 0.22, "initial-state_shift_in_r²SCAN_eV": 1.2, "of_which_the_change_from_the_perfect_film_eV": 1.87, "shift_with_the_hole_eV": {"r²SCAN": 1.7, "LAK": 1.87, "HSE06": 1.72}}, {"line": "In 3d of atom 27", "is": "the nearest metal to an H on metal", "neighbours": "O at 2.15, 2.16, 2.16, 2.28 and 2.35 Å; H at 1.93 Å; nearest metal Ga at 3.14 Å", "from_the_defect_Å": 1.93, "in_the_perfect_film": "O at 2.09, 2.14, 2.16, 2.18, 2.35 and 2.38 Å; nearest metal Ga at 3.15 Å", "moved_from_there_Å": 0.07, "initial-state_shift_in_r²SCAN_eV": 0.4, "of_which_the_change_from_the_perfect_film_eV": 0.41, "shift_with_the_hole_eV": {"r²SCAN": 0.2, "LAK": 0.22, "HSE06": 0.21}}], "other_atoms_within_4_Å": {"columns": "the atom (and its neighbours), its distance from the defect in Å, its initial-state shift in r²SCAN, and the change in that from the perfect film, in eV", "rows": ["In 16 (4 O and 1 H, was 6 O) 2.16 0.05 0.80", "O 140 (In3) 2.54 0.25 0.42", "In 29 (5 O, was 6 O) 2.56 0.20 0.67", "In 0 (4 O, was 5 O) 2.57 0.22 0.47", "O 93 (In3Ga) 2.61 -0.01 0.38", "O 135 (In2Ga) 2.64 -0.25 0.06", "In 22 (5 O) 2.68 -0.11 0.30", "O 87 (In2Zn) 2.76 0.00 0.64", "O 74 (In2GaZn) 2.79 0.14 0.27", "O 80 (In2Ga) 2.79 0.37 0.32", "O 77 (InGaZn2) 2.89 -0.02 0.14", "O 156 (In2Zn) 2.93 -0.14 0.37", "O 99 (In2GaZn, was In2Zn) 3.06 -0.12 0.38", "O 117 (In2Zn) 3.06 -0.23 0.03", "In 26 (5 O) 3.26 0.10 0.19", "O 150 (In3Zn) 3.28 -0.17 0.10", "Zn 56 (4 O) 3.28 0.04 -0.03", "O 139 (In2GaZn) 3.30 0.35 -0.05", "Ga 37 (4 O) 3.34 0.27 0.06", "Ga 35 (4 O) 3.39 -0.26 -0.10", "O 115 (In3) 3.40 -0.38 0.15", "Ga 46 (5 O, was 4 O) 3.52 0.16 0.11", "O 119 (In2Ga2) 3.57 -0.09 0.06", "O 108 (In2Zn2) 3.57 -0.11 0.15", "Zn 50 (5 O) 3.64 -0.38 -0.01", "In 10 (6 O) 3.71 0.19 0.12", "O 83 (InGaZn) 3.76 -0.21 -0.22", "In 24 (5 O) 3.76 -0.10 -0.05", "O 151 (In3Ga) 3.83 -0.13 -0.02", "O 128 (In4) 3.88 -0.03 0.11", "Ga 34 (5 O) 3.92 -0.06 0.10", "Zn 54 (4 O) 3.92 -0.26 -0.05", "O 126 (In3Ga) 3.94 0.54 0.06", "O 149 (In3Ga) 3.94 0.38 0.15", "O 75 (In3) 3.95 -0.03 0.13"]}, "initial-state_shifts_in_r²SCAN_of_the_cell's_94_O_other_than_a_hydroxyl's": {"mean_change_from_the_perfect_film_of_the_21_within_4_Å_eV": 0.17, "greatest_eV": {"here": 0.9, "at_the_same_sites_in_the_perfect_film": 0.9}, "number_over_+0.8_eV": {"here": 2, "at_the_same_sites_in_the_perfect_film": 2}}, "rough_addition_to_the_shifts_beside_the_defect_if_it_were_alone,_with_no_background_or_free_carriers,_as_a_point_charge_in_the_film's_calculated_static_permittivity_eV": 0.4, "mean_seconds_for_one_hole_on_16_vCPUs,_with_the_last_two_starting_from_r²SCAN's_orbitals": {"the start in PBEsol": 270, "r²SCAN": 416, "LAK": 564, "HSE06": 2772}, "run_times": ["r²SCAN ground state, with core levels and field gradients, in VASP, 2 runs (168 to 169 atoms): 442 to 763 s each on 16 vCPUs (AMD EPYC).", "single points with a core hole in r²SCAN, then LAK, then HSE06, in VASP, 2 runs (169 atoms): 3,936 to 4,110 s each on 16 vCPUs (AMD EPYC).", "LAK ground state, with core levels and field gradients, in VASP (169 atoms): 721 s on 16 vCPUs (AMD EPYC).", "HSE06 ground state, with core levels and field gradients, in VASP (169 atoms): 4,070 s on 16 vCPUs (Intel Xeon)."]}